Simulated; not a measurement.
{"material": "amorphous B₆₈H₂₇N₅ at 1.881 g/cm³", "nominal_atomic_percent": {"B": 68.0, "H": 27.0, "N": 5.0}, "how_its_cells_were_made": "Learned potentials (NEPs) cooled 6 melts of about 122 atoms (starting temperature 2300 to 2600 K) at 4.9 to 21 K/ps, at the stated density. Of several coolings of each, the amorphous one of lowest energy was annealed by the learned potential PET-MAD. The amorphous ones were 6 from NEP89. VASP, in r²SCAN+rVV10 without spin, then relaxed each glass's atoms at 0 K. Springs hindered gas molecules from forming while it was hot. The density is an input. So fast a quench leaves far more dangling bonds than a real film has, and the composition may really crystallise or unmix.", "caution": "Some of these results are doubtful; see the notes after them.", "remarks": ["The cells together hold free molecules, which a real film might lose: 1 H3N."], "cell": "Number 5 of 5. One cell's values scatter about the glass's.", "atoms_in_the_cell": {"B": 83, "H": 33, "N": 6}, "structure": {"method": "A learned potential's quench, last relaxed in r²SCAN+rVV10 by our DFT code.", "cubic_cell_side_angstrom": 9.639, "positions_angstrom": {"B": [[2.6, 1.51, 4.84], [5.24, 6.55, 2.75], [2.07, 3.09, 5.31], [4.5, 1.99, 6.9], [8.19, 5.03, 5.89], [1.17, 1.69, 6.05], [0.57, 5.32, 0.05], [6.04, 4.29, 0.89], [5.9, 9.3, 0.94], [8.51, 1.07, 2.58], [5.14, 2.3, 9.1], [0.12, 6.13, 2.79], [2.06, 5.99, 0.28], [2.25, 3.16, 8.51], [4.64, 5.26, 0.1], [7.44, 8.5, 1.05], [4.0, 0.89, 5.64], [8.32, 8.96, 2.51], [4.53, 6.45, 8.38], [5.8, 0.66, 3.8], [1.93, 4.22, 0.18], [2.64, 6.89, 1.58], [1.32, 3.46, 6.82], [9.54, 7.58, 7.69], [8.63, 0.22, 1.06], [7.25, 0.26, 0.0], [5.46, 2.11, 3.12], [5.99, 6.08, 1.2], [6.31, 4.48, 7.46], [7.16, 6.23, 6.86], [7.17, 7.03, 0.17], [2.68, 5.46, 4.15], [6.02, 1.33, 0.44], [6.1, 7.29, 8.14], [7.23, 4.13, 4.87], [7.56, 5.3, 1.07], [0.95, 5.49, 4.07], [3.49, 0.56, 7.47], [3.83, 2.63, 5.4], [5.37, 7.09, 0.06], [8.06, 6.8, 8.28], [2.4, 0.22, 6.03], [3.51, 6.04, 2.77], [7.47, 0.19, 3.69], [9.59, 5.86, 8.26], [1.89, 3.5, 1.99], [6.41, 5.07, 2.42], [1.84, 3.97, 3.83], [2.99, 6.69, 8.0], [5.16, 3.75, 2.61], [5.44, 6.06, 6.95], [6.23, 2.45, 1.75], [0.32, 4.3, 2.79], [7.19, 4.46, 9.1], [4.71, 5.8, 4.33], [9.53, 7.52, 5.91], [1.74, 0.7, 7.4], [3.31, 5.14, 1.15], [0.79, 6.69, 1.23], [5.9, 4.64, 3.99], [0.43, 3.83, 0.97], [1.82, 6.8, 3.16], [4.56, 4.77, 7.83], [3.7, 2.17, 8.35], [6.45, 8.84, 2.6], [5.58, 3.91, 8.95], [4.61, 3.34, 4.08], [3.44, 3.52, 7.11], [3.33, 4.28, 2.85], [9.22, 5.31, 1.43], [2.24, 1.4, 8.85], [5.09, 0.82, 1.97], [0.07, 4.74, 6.83], [8.05, 6.72, 5.43], [0.84, 6.36, 6.83], [7.73, 1.77, 1.0], [0.97, 2.12, 7.94], [3.14, 6.11, 5.68], [7.14, 1.86, 3.43], [8.09, 7.84, 6.79], [0.0, 5.84, 5.41], [9.0, 2.66, 0.32], [8.15, 5.07, 7.75]], "H": [[2.18, 6.92, 8.97], [2.15, 2.34, 1.92], [6.41, 3.58, 6.7], [8.81, 6.67, 3.19], [2.44, 1.2, 3.7], [5.75, 9.36, 5.63], [7.84, 9.58, 4.79], [0.4, 7.74, 0.87], [3.11, 7.93, 1.23], [0.07, 0.19, 0.57], [0.08, 1.39, 5.63], [9.17, 8.34, 2.99], [0.48, 8.47, 8.28], [4.98, 8.39, 0.48], [4.96, 8.25, 3.85], [8.67, 1.32, 8.34], [2.16, 8.77, 5.63], [1.83, 7.89, 3.64], [7.57, 8.89, 6.69], [5.7, 1.9, 7.04], [8.64, 2.54, 4.78], [7.21, 2.16, 5.45], [2.15, 0.85, 0.26], [7.43, 0.14, 8.47], [4.02, 9.27, 7.99], [8.71, 2.9, 7.92], [0.31, 8.39, 5.23], [7.44, 7.01, 4.46], [4.69, 7.55, 5.61], [5.97, 8.42, 7.81], [9.53, 1.52, 2.97], [3.91, 0.73, 1.83], [9.07, 3.67, 3.25]], "N": [[4.61, 6.53, 5.66], [5.09, 0.14, 4.98], [2.33, 6.46, 6.79], [5.58, 7.82, 3.17], [7.63, 2.67, 4.65], [9.19, 2.19, 8.49]]}}, "density": {"method": "It's an input.", "g_per_cm3": 1.88}, "pressure": {"method": "The static pressure at that density, in r²SCAN+rVV10 by our DFT code.", "known_error": "It was within 1.5 GPa of VASP's in 19 films. It depends on the quench, and isn't a prediction of a deposited film's stress.", "gpa": 2.5}, "thermal_conductivity": {"method": "Calculated by the harmonic theory of Allen and Feldman, in r²SCAN+rVV10 without spin, by our plane-wave PAW DFT code. That relaxed the cell's atoms again at its volume, to 0.003 eV/Å, and found its force constants by perturbation theory, at 500 eV and the k-point (¼, ¼, ¼). They were interpolated to 4×4×4 wavevectors, with the long-ranged forces of the Born charges. A mode's diffusivity sums its couplings to the others by the heat flux, and we gave that sum's delta function a Gaussian's standard deviation of 2.1 meV, which is four spacings of the lower half of the modes. The modes have Bose–Einstein statistics, and the structure is frozen at every temperature. Anharmonicity, the long free paths of sound waves, any electrons' heat and a film's interfaces are left out.", "known_error": "It failed its check, and can read far too low. For 17 films of silicon nitride, silicon and carbon at room temperature, it gave a median 0.7 of the measured value, and 0.4 to 1.0 for eight in ten. It told them apart no better than one constant does. Hydrogenated silicon came out at a third of the measured value, and a bulk diamond-like carbon at under a tenth. Three carbon films read 0.8 to 1.5 at room temperature, and 0.4 to 0.9 at 100 K.", "cautions": ["Some of these results are doubtful; see the notes after them."], "at_300_k_w_per_m_k": 0.928, "along_x_y_and_z_at_300_k_w_per_m_k": [1.04, 0.63, 1.12], "by_temperature_w_per_m_k": {"100 K": 0.332, "150 K": 0.522, "200 K": 0.686, "250 K": 0.821, "300 K": 0.928, "400 K": 1.08, "500 K": 1.17, "600 K": 1.23}, "notes_on_the_results": {"cautions": ["In this cell, halving or doubling the Gaussian changes the value at 100 K by 24%."]}}, "dielectric_response": {"method": "Perturbation theory in r²SCAN+rVV10 by our DFT code, on a shifted 2×2×2 mesh, with the ions' part from the harmonic modes at Γ. One soft mode can dominate that part in a cell.", "known_error": "These weren't checked against measurements, and defect levels in a quenched cell's gap can inflate them. In 16 cells the electronic constant was a median 7% above that of a method in VASP, and the static one 11%.", "electronic_dielectric_constant": 6.88, "static_dielectric_constant": 8.8, "mean_born_charges_e": {"B": 0.19, "H": -0.14, "N": -1.83}}, "notes_on_the_results": {"caution": ["Some or all of this glass's cells have partly unmixed, into domains about as wide as a cell. So the values can depend on the cell's size, and needn't be a uniform glass's."], "remarks": ["One melt gave no relaxation. The relaxation stalled."]}, "run_times": ["r²SCAN+rVV10 relaxation, perturbation theory with a field and Allen–Feldman sums in our DFT code (122 atoms): 477 s on 16 vCPUs (AMD EPYC)."]}